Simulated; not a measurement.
{"formula": "NaCd6F12", "space_group": "R-3", "property": "Bader charges", "method": {"name": "r²SCAN, with Bader's analysis of the density", "program": "our DFT code", "known_error": "In our tests on over 100 crystals, our DFT code's and VASP's mean charges of an element differed by 0.01 e in the median, and by about 0.3 e at most, in perchlorates, where our DFT code's match a calculation with all the electrons."}, "notes": ["A Bader charge is not an oxidation state: in a salt it's usually smaller, and in an alloy it also counts how the atoms share the space.", "Our own script averages the atoms' charges, and gives any maximum of the density on a bond between two like atoms of a non-metal or metalloid to those atoms.", "Electrons between the atoms, as in an electride, count as an atom's unless the density has a maximum there."], "caution": "The crystal's structure or ground state is in some doubt; see the notes after the results.", "structure": {"cell": {"a": 10.121, "c": 9.224}, "sites": [["Na", "3a", 0, 0, 0], ["Cd", "18f", 0.0513, 0.2599, 0.655], ["F", "18f", 0.0384, 0.2177, 0.3958], ["F", "18f", 0.0402, 0.2188, 0.8941]], "relaxed_in": "r²SCAN", "starting_structure": "a calculated one from the Alexandria database"}, "values": {"mean_charges_e": {"Na": 0.9, "Cd": 1.43, "F": -0.79}, "mean_basin_volumes_Å3": {"Na": 8.1, "Cd": 15.4, "F": 14.4}}, "ground_state": {"method": "r²SCAN", "program": "our DFT code", "energy_above_hull_meV_per_atom": 52, "magnetic_order": "none"}, "notes_on_the_results": {"notes": ["The remaining notes are on the crystal's structure and ground state.", "The ground state's Fermi level lies about 1.5 eV above a gap of about 3.7 eV, with 1 electron between them for every 19 atoms.", "In our runs, under 1% of the halogen-rich crystals that began from a measured structure were metals without moments. So the real crystal may distort, split its valences or take moments, and have a gap, though HSE06 seldom opened one in such a metal's own structure."]}, "run_times": {"this_property": ["Our DFT code, r²SCAN single point with Bader charges (19 atoms, 325 k-points): 15 s on 16 vCPUs (Intel Xeon)."]}}